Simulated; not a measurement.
{"formula": "PtI4", "space_group": "Pbca", "property": "relaxed structure and formation energy", "method": {"name": "r²SCAN+rVV10", "program": "our DFT code", "known_error": "On crystals of molecules or chains in our tests, it missed measured formation enthalpies by 0.07 eV per atom and volumes by 3% on average. Its competing phases and elements may have used any of our builds. Put on one zero, their energies agreed within 0.13 meV per atom in nine of ten, but about one magnetic run in fifty ended in another state."}, "notes": ["The values with spin–orbit coupling rest on a further run, with no atom moved. All the others leave it out. In our tests on six compounds, our DFT code and VASP differed by 0.01 eV per atom on average in the coupling's effect on the formation energy.", "The hull is built from a list of measured and predicted phases of these elements, in the same method. Most of those were relaxed by a learned potential and then loosely by DFT, which in a few left the potential's cell as it was.", "In our tests the cohesive energies of 22 transition metals missed by 0.4 eV per atom on average, and a compound carries its elements' errors in proportion.", "A label such as I1 counts that element's sites, in the structure's order.", "The formation energy is relative to fcc Pt and solid I₂.", "With spin–orbit coupling a gap in r²SCAN+rVV10 is usually too narrow, so it needn't be nearer the real one than the gap without."], "caution": "Some of these results are doubtful; see the notes after them.", "values": {"formation_energy_eV_per_atom": -0.167, "energy_above_hull_meV_per_atom": 0, "cohesive_energy_eV_per_atom": 2.55, "band_gap_eV": 0.84, "gap_is_direct": false, "least_direct_gap_eV": 0.86, "density_g_per_cm3": 6.69, "volume_Å3_per_atom": 34.88, "magnetic_order": "none", "formation_energy_with_spin_orbit_eV_per_atom": -0.149, "band_gap_with_spin_orbit_eV": 0.72, "least_direct_gap_with_spin_orbit_eV": 0.72, "dimensions_of_bonding": 1, "is_polar": false, "nearest_neighbours_Å": {"Pt–I": 2.66}, "neighbours": {"Pt": "6 I at 2.66 to 2.81 Å [PtI₆ octahedron, angles 85 to 95°]", "I1": "1 Pt at 2.69 Å", "I2": "2 Pt at 2.68 and 2.69 Å (95° apart)", "I3": "2 Pt at 2.66 and 2.81 Å (92° apart)", "I4": "1 Pt at 2.66 Å"}, "shortest_distances_of_other_pairs_Å": {"Pt–Pt": 3.95}, "lowest_mixture_of_other_formulas": [{"formula": "PtI3", "space_group": "C2/c", "share_of_atoms": 0.8, "formation_energy_eV_per_atom": -0.183, "structure_is_from": "the Materials Project"}, {"formula": "I2", "share_of_atoms": 0.2}], "energy_above_that_mixture_meV_per_atom": -21}, "measured": ["Measured at an unlisted temperature: a = 6.900 Å, b = 12.900 Å and c = 15.640 Å (Brodersen et al., Zeitschrift für anorganische und allgemeine Chemie 369, 154, 1969; COD 1527189). The relaxed volume is 0.2% larger. In the measured cell, the relaxed fractional coordinates put every atom within 0.17 Å of its measured place.", "Measured on PtI4 (phase not stated): cohesive energy 2.22 eV per atom (heats of formation).", "Measured on PtI4 (I41/a): density 6.064 g/cm³.", "Measured on PtI4 (phase not stated): density 6.064 g/cm³ (298 K).", "Measured on PtI4 (phase not stated): density 6.06 g/cm³ (298 K).", "Measured on PtI4 (phase not stated): formation enthalpy -72.8 kJ/mol, or -0.151 eV/atom (298 K).", "Measured on PtI4 (phase not stated): formation enthalpy -0.151 eV/atom (298 K).", "Measured on PtI4 (phase not stated): formation enthalpy -18 kcal/mol (298 K).", "Measured: volume 34.80 Å³/atom (diffraction)."], "structure": {"cell": {"a": 6.896, "b": 12.919, "c": 15.662}, "sites": [["Pt", "8c", 0.0905, 0.1675, 0.1886], ["I", "8c", 0.0634, 0.7107, 0.9327], ["I", "8c", 0.0875, 0.717, 0.6916], ["I", "8c", 0.2261, 0.55, 0.3165], ["I", "8c", 0.252, 0.545, 0.0709]], "relaxed_in": "r²SCAN+rVV10", "before_relaxation": {"source": "a measured one from the Crystallography Open Database", "space_group": "Pbca", "cell": {"a": 6.9, "b": 12.9, "c": 15.64}, "sites": [["Pt", "8c", 0.095, 0.1573, 0.1885], ["I", "8c", 0.0594, 0.7231, 0.9325], ["I", "8c", 0.0842, 0.7231, 0.6916], ["I", "8c", 0.2185, 0.5415, 0.3137], ["I", "8c", 0.2465, 0.5415, 0.0695]]}}, "notes_on_the_results": {"notes": ["DFT reaches this structure both by itself and after a learned potential has taken the relaxation's first steps. No distortion of lower symmetry was looked for, except any that an order of spins or orbitals brings, so the crystal may be unstable against one.", "Through its 6 I, Pt shares edges with 2 Pt.", "The strongest bonds, judged by their lengths, form chains, and the shortest contact between those is I–I at 3.31 Å.", "Learned potentials relaxed some other structures of this formula and put them higher, and DFT didn't calculate them, so one may still be lower. The nearest is in space group P2/c, and is estimated to lie about 10 meV per atom higher.", "The relaxed crystal is itself among the listed phases, one from the Materials Project, and the Materials Project or the COD lists a sample in its space group.", "No moments survive from a start with parallel spins.", "The band gap is indirect, from Γ to a point near k = (0.35, 0.33, 0). The least direct gap lies at Γ. Here k is in the reciprocal axes of the conventional cell.", "Its band edges weren't searched for again with spin–orbit coupling, so its gap with that may be too wide.", "In our tests on compounds of Rh, Ir, Pd, Pt or Au with oxygen or a halogen, so narrow a gap in r²SCAN+rVV10 was typically 45 to 65% narrower than HSE06's, which may itself be too wide."]}, "run_times": {"relaxation_and_ground_state": ["The learned potential PET-MAD, first guess at the structure, which DFT may not use (40 atoms): 15 s on 4 vCPUs (AMD EPYC).", "Our DFT code, r²SCAN+rVV10 single point, 5 runs (40 atoms): from 26 s (8 k-points) to 2.8 min (8 k-points, spin-polarised) on 4 vCPUs, summing to 7.6 min.", "Our DFT code, r²SCAN+rVV10 relaxation (40 atoms, 16 k-points, 8 steps): 6 s on one H100 GPU.", "Our DFT code, r²SCAN+rVV10 relaxation, 2 runs (40 atoms): 20 s (8 k-points, 6 steps) and 22 s (36 k-points, 2 steps) on 16 vCPUs (AMD EPYC).", "Our DFT code, r²SCAN+rVV10 single point with band energies (40 atoms, 16 k-points, bands at 43 k-points): 4 s on one H100 GPU.", "Our DFT code, r²SCAN+rVV10 single point with band energies (40 atoms, 16 k-points, bands at 20 k-points): 1.8 min on 16 vCPUs (AMD EPYC).", "Our DFT code, r²SCAN+rVV10 single point with band energies, 2 runs (40 atoms, 16 k-points, bands at 10 k-points): 62 s to 2.0 min each on 4 vCPUs.", "Our DFT code, r²SCAN+rVV10+SOC single point with band energies (40 atoms, 8 k-points, bands at 13 k-points): 81 s on 16 vCPUs (AMD EPYC).", "Together these used 1.8 vCPU-hours and 11 s of an H100."]}}